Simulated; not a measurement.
{"formula": "NaLiNb2Se4", "space_group": "P-3m1", "property": "lattice thermal conductivity", "of": {"temperature_K": 300}, "method": {"name": "the phonons' Boltzmann equation with three-phonon, four-phonon and isotope scattering, and wave-like tunnelling between branches, on forces from r²SCAN", "program": "The DFT code, phono3py 4.13 and FourPhonon 1.3, with our own scripts for the force constants", "known_error": "In our test of r²SCAN near 300 K on 44 crystals that are bonded in three dimensions, it lay typically 13% above single crystals' measured values and 50% above polycrystals', and one in ten was off by a factor of 2."}, "notes": ["Na and Li are ordered here on sites with like surroundings, over which a real sample may mix them at random. The conductivity is the ordered model's. Scattering by disorder is left out, so the disordered alloy's may be several times lower, above all where it mixes unlike masses.", "The conductivity is a mean over directions, for the perfect lattice as it is at 0 K, whether or not that survives to this temperature.", "The force constants were fitted to the forces in 108 randomly displaced supercells, with Born charges found by perturbation theory with r²SCAN.", "The strongest bonds set the cubic forces' share, which says little of a loosely held atom.", "The carriers' medians are weighted by the heat that each mode carries, and that of the free path needn't be the product of the other two. These medians follow whichever modes still carry the heat, so more scattering can raise them.", "The carriers' speed along a direction is only its part that way, and the figures that name no direction are of the mean.", "Branches are counted from the lowest at each wavevector.", "The phonons' mesh has 1,445 wavevectors, and a listed mode's share of the heat is that of all its equivalent wavevectors together. The modes nearest Γ also stand for the longer waves that the mesh misses, so their shares, and those of the lowest frequencies, depend on the mesh.", "Tunnelling between branches is in the conductivity, and is left out of the shares of the heat and of the medians.", "The grains' walls are taken to scatter every phonon. The values by axis within one grain include tunnelling.", "An element's sites are numbered in the order in which the structure lists them.", "Wavevectors q are in the reciprocal axes of the conventional cell."], "structure": {"cell": {"a": 3.545, "c": 14.196}, "sites": [["Na", "1a", 0, 0, 0], ["Li", "1b", 0, 0, 0.5], ["Nb", "2c", 0, 0, 0.2623], ["Se", "2d", "1/3", "2/3", 0.1463], ["Se", "2d", "1/3", "2/3", 0.3785]], "relaxed_in": "r²SCAN", "starting_structure": "a calculated one from the Open Quantum Materials Database"}, "values": {"conductivity_W_per_m_K": 8.3, "conductivity_by_axis_W_per_m_K": {"a": 11, "b": 11, "c": 2.0}, "isotopically_pure_conductivity_W_per_m_K": 8.6, "conductivity_in_100_nm_grains_W_per_m_K": 5.7, "conductivity_by_axis_within_one_100_nm_grain_W_per_m_K": {"a": 7.8, "b": 7.8, "c": 1.5}, "frequency_below_which_heat_is_carried_in_100_nm_grains_cm-1": {"50%": 100, "90%": 148}, "percent_of_heat_by_the_lowest_three_branches_in_100_nm_grains": 48, "lattice_thermal_diffusivity_mm2_per_s": 4.2, "isochoric_heat_capacity_MJ_per_m3_K": 1.98, "heat_carriers": {"median_free_path_nm": 25, "median_speed_km_per_s": 2.4, "median_lifetime_ps": 12, "percent_of_heat_capacity_that_carries_half_the_heat": 4.1}, "heat_carriers_along_the_best_direction": {"median_speed_km_per_s": 2.1, "median_lifetime_ps": 12, "percent_of_heat_capacity_that_carries_half_the_heat": 2.4}, "heat_carriers_along_the_worst_direction": {"median_speed_km_per_s": 0.99, "median_lifetime_ps": 11, "percent_of_heat_capacity_that_carries_half_the_heat": 0.97}, "frequency_below_which_heat_is_carried_cm-1": {"50%": 90, "90%": 131}, "percent_of_heat_by_frequency_cm-1": {"0 to 20": 6, "20 to 40": 16, "40 to 60": 7, "60 to 80": 12, "80 to 100": 19, "100 to 120": 25, "120 to 140": 8, "140 to 160": 2, "160 to 180": 3, "over 180": 3}, "percent_of_heat_by_branch": {"1": 13, "2": 23, "3": 20, "4": 10, "5": 14, "6": 12, "7 to 24": 8}, "modes_that_carry_the_most_heat": [{"branch": 3, "at": "q = (1/17, 0, 0)", "equivalent_wavevectors": 6, "frequency_cm-1": 33, "speed_km_per_s": 5.0, "lifetime_ps": 110, "percent_of_heat": 7.7}, {"branch": 2, "at": "q = (1/17, 0, 0)", "equivalent_wavevectors": 6, "frequency_cm-1": 20, "speed_km_per_s": 3.0, "lifetime_ps": 230, "percent_of_heat": 5.7}, {"branch": 2, "at": "q = (2/17, 0, 0)", "equivalent_wavevectors": 6, "frequency_cm-1": 38, "speed_km_per_s": 2.8, "lifetime_ps": 72, "percent_of_heat": 1.0}, {"branch": 5, "at": "q = (2/17, 1/17, 0)", "equivalent_wavevectors": 12, "frequency_cm-1": 82, "speed_km_per_s": 4.0, "lifetime_ps": 21, "percent_of_heat": 1.0}, {"branch": 5, "at": "q = (2/17, 0, 0)", "equivalent_wavevectors": 6, "frequency_cm-1": 64, "speed_km_per_s": 4.2, "lifetime_ps": 29, "percent_of_heat": 0.9}, {"branch": 3, "at": "q = (0, 0, 1/5)", "equivalent_wavevectors": 2, "frequency_cm-1": 21, "speed_km_per_s": 4.3, "lifetime_ps": 64, "percent_of_heat": 0.8}, {"branch": 2, "at": "q = (1/17, 1/17, 0)", "equivalent_wavevectors": 6, "frequency_cm-1": 34, "speed_km_per_s": 3.0, "lifetime_ps": 40, "percent_of_heat": 0.7}, {"branch": 5, "at": "q = (2/17, 1/17, 1/5)", "equivalent_wavevectors": 12, "frequency_cm-1": 82, "speed_km_per_s": 3.8, "lifetime_ps": 16, "percent_of_heat": 0.7}], "heat_capacity_weighted_anharmonic_linewidth_percent_of_frequency": 1.4, "cubic_forces_at_classical_thermal_displacements_percent_of_harmonic": 16, "four_phonon_percent_of_heat_carrying_phonons_scattering": 7, "tunnelling_percent_of_conductivity": 2}, "ground_state": {"method": "r²SCAN", "program": "dft", "energy_above_hull_meV_per_atom": 1, "magnetic_order": "none"}, "notes_on_the_results": {"notes": ["The conductivity would be 9% higher without four-phonon scattering, and 2% lower in the relaxation-time approximation.", "Our own correction for the longest sound waves, which phono3py's mesh samples poorly, gives 8% of the conductivity.", "By the fitted force constants, the lowest optical mode at Γ is 44 cm⁻¹, moving the atoms mostly perpendicular to c, with 60% of its kinetic energy on Se (31% on Se1 and 29% on Se2) and 40% on Nb; and the lowest mode of the waves that double the cell, at A, is 28 cm⁻¹, moving the atoms mostly perpendicular to c, with 61% of its kinetic energy on Se (34% on Se2 and 27% on Se1) and 37% on Nb. Under 40 cm⁻¹ the fit can be off by tens of cm⁻¹, and can hide a weak instability. A mode can be low because its atoms are heavy, so these shares needn't show which atom is held most loosely.", "A separate calculation of its harmonic spectrum, by frozen waves, found no imaginary mode at its own wavevectors.", "The remaining notes are on the crystal's structure and ground state.", "At its size, the gap in r²SCAN is typically 20 to 40% too narrow, by our tests, and can be under half the real one."]}, "run_times": {"this_property": ["Drawing of randomly displaced supercells: 1 s on 4 vCPUs (AMD EPYC).", "r²SCAN single point, 88 runs: from 6 s (40 atoms, 12 k-points) to 33 s (40 atoms, 24 k-points) on 16 vCPUs, summing to 23 min.", "r²SCAN single point, 24 runs (24 atoms): from 38 s (18 k-points) to 56 s (20 k-points) on 4 vCPUs (Intel Xeon), summing to 19 min.", "r²SCAN DFPT permittivity and Born charges with their ground state (8 atoms, 225 k-points, further k-points of its own for the field's response): 30 s on 16 vCPUs (Intel Xeon).", "phono3py and FourPhonon, phonon Boltzmann transport with three-phonon scattering and randomly sampled four-phonon processes, after a fit of force constants to given forces (8 atoms, 1,445 three-phonon q-points): 5.4 min on 16 vCPUs (Intel Xeon).", "Together these used 9.1 vCPU-hours."]}}